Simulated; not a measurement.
{"formula": "Ba2SmInTe5", "space_group": "Cmc2_1", "property": "relaxed structure and ground state", "method": {"name": "optB88-vdW", "program": "VASP 6.6.1", "in_general": "The crystal is relaxed with density functional theory in VASP, a plane-wave PAW code, using optB88-vdW, a nonlocal van der Waals functional, with spin. DFT starts from a learned potential's guess (PET-MAD or PET-OMat) where that lies near the starting structure, and from the starting structure too where the guess goes far. A few collinear magnetic orders are tried wherever a moment survives, and the relaxation keeps the starting symmetry unless such an order lowers it. All this is at 0 K, for perfectly ordered crystals, without zero-point energy, spin–orbit coupling or a Hubbard U. VASP gives the energies, forces and stresses, and our own optimiser moves the atoms and the cell, with the stress corrected for the finite cutoff.", "caveats": ["Sm's empty 4f level may really lie below the conduction band, and narrow the gap.", "Holding 4f in the core can leave false steps in formation energy against La and Lu, which keep it in the valence. We haven't measured them in optB88-vdW. A frozen 4f shell overstates the lanthanides' contraction. In our r²SCAN tests against measured cells, insulators' volumes were typically 2% too large with Pr or Nd and 1 to 2% too small with Dy to Tm, against 0.5% too large with Y, La or Lu.", "Spin–orbit coupling, which is left out, may narrow or close this gap. In our tests on 257 tellurides, pooled over methods from PBE and r²SCAN to hybrids and G₀W₀, it took 0.2 eV off the gap in the median, and up to 0.6.", "Our PAW files hold the 4f electrons of Sm in the core, as those of a trivalent ion, so its 4f moments and levels are left out unless a method treats that shell by name."]}, "notes": ["Sm is calculated as trivalent, with its 4f electrons held in the core, so their moment and levels are left out."], "structure": {"cell": {"a": 4.591, "b": 20.391, "c": 14.22}, "sites": [["Ba", "4a", 0, 0.1187, 0], ["Ba", "4a", 0, 0.13, 0.3659], ["Sm", "4a", 0, 0.2092, 0.6655], ["In", "4a", 0, 0.4451, 0.2471], ["Te", "4a", 0, 0.0475, 0.6275], ["Te", "4a", 0, 0.292, 0.0181], ["Te", "4a", 0, 0.3106, 0.3217], ["Te", "4a", 0, 0.3583, 0.681], ["Te", "4a", 0, 0.4951, 0.922]], "relaxed_in": "optB88-vdW", "starting_structure": "a measured one from the Crystallography Open Database", "before_relaxation": {"space_group": "Cmc2_1", "cell": {"a": 4.535, "b": 20.151, "c": 14.086}, "sites": [["Ba", "4a", 0, 0.1184, 0], ["Ba", "4a", 0, 0.1293, 0.3657], ["Sm", "4a", 0, 0.2089, 0.6646], ["In", "4a", 0, 0.444, 0.2475], ["Te", "4a", 0, 0.0476, 0.631], ["Te", "4a", 0, 0.2924, 0.0178], ["Te", "4a", 0, 0.3107, 0.3205], ["Te", "4a", 0, 0.3584, 0.6809], ["Te", "4a", 0, 0.496, 0.9199]]}}, "values": {"volume_Å3_per_atom": 36.98, "density_g_per_cm3": 5.88, "formation_energy_eV_per_atom": -1.38, "band_gap_eV": 0.57, "least_direct_gap_eV": 0.57, "magnetic_order_without_4f_moments": "none"}, "measured": ["Measured at 153 K: a = 4.535 Å, b = 20.151 Å and c = 14.086 Å (Yin et al., Inorganic Chemistry, 2012; COD 4330902). The relaxed volume is 3.4% larger. In the measured cell, the relaxed fractional coordinates put every atom within 0.06 Å of its measured place."], "notes_on_the_results": {"notes": ["Relaxed Ba₂SmInTe₅: space group Cmc2_1, 18 atoms in the primitive cell, 36.98 Å³ per atom, 5.88 g/cm³", "Neighbours: Ba1 and Ba2 have 8 Te at 3.48 to 4.08 Å. Sm has 6 Te at 3.05 to 3.34 Å [SmTe₆ octahedron, angles 83 to 95°]. In has 4 Te (1 at 2.77, 2 at 2.86 and 1 at 2.94 Å) [InTe₄, with angles of 95, 105, 107 and 121°]. Te1 has 2 In at 2.86 Å (107° apart), 1 Sm at 3.34 Å and 2 Ba at 3.84 and 4.08 Å. Te2 has 2 Sm at 3.11 Å (95° apart) and 3 Ba (2 at 3.53 and 1 at 3.54 Å). Te3 has 1 In at 2.94 Å, 2 Sm at 3.22 Å and 3 Ba (2 at 3.71 and 1 at 3.74 Å). Te4 has 1 Sm at 3.05 Å and 4 Ba (2 at 3.48 and 2 at 3.50 Å). Te5 has 1 In at 2.77 Å and 4 Ba (2 at 3.52 and 2 at 3.58 Å).", "Formation energy: −1.380 eV per atom, from bcc Ba (space group Im-3m), rhombohedral Sm (space group R-3m), tetragonal In (space group I4/mmm) and trigonal Te (space group P3_121).", "Holding 4f in the core can leave false steps in formation energy against La and Lu, which keep it in the valence. We haven't measured them in optB88-vdW. A frozen 4f shell overstates the lanthanides' contraction. In our r²SCAN tests against measured cells, insulators' volumes were typically 2% too large with Pr or Nd and 1 to 2% too small with Dy to Tm, against 0.5% too large with Y, La or Lu. Sm's empty 4f level may really lie below the conduction band, and narrow the gap.", "Magnetism: no moments survive from a start with parallel spins. Sm's 4f moment is left out, since its 4f electrons are held in the core.", "Band gap (optB88-vdW): 0.57 eV, direct, at Γ. Spin–orbit coupling, which is left out, may narrow or close this gap. In our tests on 257 tellurides, pooled over methods from PBE and r²SCAN to hybrids and G₀W₀, it took 0.2 eV off the gap in the median, and up to 0.6."]}, "run_times": {"this_calculation": ["The learned potential PET-OMat, first guess at the structure, which DFT may not use (18 atoms): 9 s on 4 vCPUs (AMD EPYC).", "VASP, optB88-vdW single point, 2 runs (18 atoms): 2.2 min (10 k-points, spin-polarised, light settings) and 2.9 min (80 k-points) on 32 vCPUs (AMD EPYC).", "The learned potential PET-OMat, finite-difference Hessian to precondition DFT's relaxation, 2 runs (18 atoms): 10 s each on 4 vCPUs (AMD EPYC).", "VASP, optB88-vdW relaxation, 2 runs (18 atoms): 6.9 min (20 k-points, 4 steps) and 7.5 min (40 k-points, 3 steps) on 32 vCPUs.", "VASP, optB88-vdW single point with band energies (18 atoms, 40 k-points, bands at 82 k-points): 7.8 min on 32 vCPUs (Intel Xeon).", "Together these used 15 vCPU-hours."]}}